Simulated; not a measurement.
{"formula": "Rb2MnPo2S6", "space_group": "P6_3/mcm", "property": "electric field gradients and quadrupole couplings", "method": {"name": "r²SCAN+rVV10", "program": "dft", "known_error": "In our tests on 74 crystals, none a known magnet or with a U, 83 quadrupole couplings lay typically 10% from the measured ones, but small ones can be far off, and in four salts with nearly degenerate d orbitals Fe's Mössbauer splittings were mostly 1.6 to 3 times too large."}, "notes": ["The gradients are for atoms at rest. Vzz is the tensor's principal value of largest size. A coupling is the size of eQVzz/h, for the isotope's tabulated quadrupole moment Q (Stone, IAEA, INDC(NDS)-0833, 2021).", "Spin–orbit coupling is left out, which can move the gradients at and beside Po. In our tests it moved some heavy elements' by next to nothing, and Bi's in Bi₂Se₃ by over half.", "We haven't compared a gradient at Po with measurement, so the known error doesn't cover it.", "The gradients are those of the magnetic state, whose order, uneven filling of the orbitals or slight distortion can give a site a gradient or an asymmetry that the structure's symmetry forbids. Where it makes a site's atoms differ, the largest is given. An NQR line leaves out the hyperfine field of that order, which would split it.", "The remaining notes are on the crystal's structure and ground state.", "Nearly all the compounds of Po from which the hull is built are copies of like elements' compounds, so a missing competing phase is likelier than usual.", "The ground state's two gaps alone don't show whether spin–orbit coupling has inverted the bands.", "Without spin–orbit coupling, the gap in r²SCAN+rVV10 of a compound of Pb, Bi or Po can be far wider than the real one, as it is in PbTe and Bi₂Te₃.", "With spin–orbit coupling a gap in r²SCAN+rVV10 is usually too narrow, unless the bands are inverted, so it needn't be nearer the real one than the gap without.", "r²SCAN+rVV10 can choose the wrong magnetic order, or give one to a crystal that really has none."], "caution": "The crystal's structure or ground state is in some doubt; see the notes after the results.", "structure": {"cell": {"a": 6.727, "c": 15.829}, "sites": [["Rb", "4c", "1/3", "2/3", 0.25], ["Mn", "2b", 0, 0, 0], ["Po", "4d", "1/3", "2/3", 0], ["S", "12k", 0.3194, 0, 0.095]], "relaxed_in": "r²SCAN+rVV10", "starting_structure": "a guess, made by putting other elements into another crystal's structure, with its cell estimated from like compounds, by learned potentials and a fit to DFT's volumes"}, "values": {"sites": {"Rb": {"Vzz_1e21_V_per_m2": -5.81, "asymmetry": 0.0, "isotope": "87Rb", "quadrupole_coupling_size_MHz": 18.8, "highest_NQR_line_MHz": 9.38}, "Mn": {"Vzz_1e21_V_per_m2": 0.186, "asymmetry": 0.0, "Vzz_axis": "along c", "isotope": "55Mn", "quadrupole_coupling_size_MHz": 1.48, "highest_NQR_line_MHz": 0.444}, "Po": {"Vzz_1e21_V_per_m2": -5.23, "asymmetry": 0.0}, "S": {"Vzz_1e21_V_per_m2": -8.28, "asymmetry": 0.05, "isotope": "33S", "quadrupole_coupling_size_MHz": 13.9, "highest_NQR_line_MHz": 6.95}}}, "ground_state": {"method": "r²SCAN+rVV10", "program": "dft", "energy_above_hull_meV_per_atom": 1, "magnetic_order": "ferromagnetic", "kind_of_order_is_decided_in_this_method": false}, "notes_on_the_results": {"notes": ["By Löwdin's projections, Mn's d orbitals hold 5.32 electrons, and dxy + dx²−y² − (dxz + dyz)/2 − dz² is +0.01, with z along the axis of Vzz. These counts move charge from anions to cations, so they compare only between sites with like neighbours, and to about 0.03 electron. A positive imbalance makes Vzz more positive, but uneven p orbitals, which aren't counted, often outweigh it.", "The remaining notes are on the crystal's structure and ground state.", "The crystal's relaxation began in space group P-3c1 with 22 atoms in the primitive cell, and ended within 0.03 Å of the higher symmetry of space group P6_3/mcm.", "The magnetic order is undecided, since the lowest states are too close to rank with confidence.", "The gap depends on the order: in r²SCAN+rVV10 and on the same k-points, another state, with opposed spins and no net moment, has a gap that is 0.08 eV wider."]}, "run_times": {"this_property": ["r²SCAN+rVV10 single point with electric field gradients (22 atoms, 72 k-points, spin-polarised): 36 s on 16 vCPUs (Intel Xeon).", "r²SCAN+rVV10 single point (22 atoms, 72 k-points, spin-polarised): 29 s on 16 vCPUs (AMD EPYC).", "Together these used 17 vCPU-minutes."]}}